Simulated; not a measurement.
{"formula": "Ba2Pd4In3Ga", "space_group": "P-4m2", "property": "Bader charges", "method": {"name": "r²SCAN, with Bader's analysis of the density", "program": "our DFT code", "known_error": "In our tests on over 100 crystals, our DFT code's and VASP's mean charges of an element differed by 0.01 e in the median, and by about 0.3 e at most, in perchlorates, where our DFT code's match a calculation with all the electrons."}, "notes": ["Sites are numbered by element in the order of the structure's list, and are given only where an element's atoms differ by 0.05 e or more.", "A Bader charge is not an oxidation state: in a salt it's usually smaller, and in an alloy it also counts how the atoms share the space.", "Our own script averages the atoms' charges, and gives any maximum of the density on a bond between two like atoms of a non-metal or metalloid to those atoms.", "Electrons between the atoms, as in an electride, count as an atom's unless the density has a maximum there."], "values": {"mean_charges_e": {"Ba": 1.28, "Pd": -0.88, "In": 0.27, "Ga": 0.13}, "charges_of_unlike_sites_e": {"Pd1": -0.79, "Pd2": -0.79, "Pd3": -0.97}, "mean_basin_volumes_Å3": {"Ba": 26.5, "Pd": 25.0, "In": 22.4, "Ga": 20.1}}, "structure": {"cell": {"a": 4.81, "c": 10.374}, "sites": [["Ba", "2g", 0, 0.5, 0.2427], ["Pd", "1a", 0, 0, 0], ["Pd", "1b", 0.5, 0.5, 0], ["Pd", "2g", 0, 0.5, 0.6136], ["In", "1c", 0.5, 0.5, 0.5], ["In", "2g", 0, 0.5, 0.8784], ["Ga", "1d", 0, 0, 0.5]], "relaxed_in": "r²SCAN", "starting_structure": "a calculated one from the Alexandria database"}, "ground_state": {"method": "r²SCAN", "program": "our DFT code", "energy_above_hull_meV_per_atom": 59, "magnetic_order": "none"}, "run_times": {"this_property": ["Our DFT code, r²SCAN single point with Bader charges (10 atoms, 384 k-points): 39 s on 4 vCPUs (AMD EPYC)."]}}